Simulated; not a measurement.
{"formula": "BaPr2PdO5", "space_group": "P4/mbm", "property": "lattice thermal conductivity", "of": {"temperature_K": 600}, "method": {"name": "the phonons' Boltzmann equation with three-phonon, four-phonon and isotope scattering, and wave-like tunnelling between branches, on forces from r²SCAN", "program": "Our DFT code, phono3py 4.13 and FourPhonon 1.3, with our own scripts for the force constants", "known_error": "In our test of r²SCAN near 300 K on 7 crystals with such strongly damped phonons, it was typically a factor of 1.4 from the measured value, and mostly too low."}, "notes": ["The conductivity is a mean over directions, for the perfect lattice as it is at 0 K, whether or not that survives to this temperature.", "The force constants were fitted to the forces in 66 randomly displaced supercells, with Born charges found by perturbation theory in our DFT code with r²SCAN.", "The strongest bonds set the cubic forces' share, which says little of a loosely held atom.", "The carriers' medians are weighted by the heat that each mode carries, and that of the free path needn't be the product of the other two. These medians follow whichever modes still carry the heat, so more scattering can raise them.", "Branches are counted from the lowest at each wavevector.", "The phonons' mesh has 441 wavevectors, and a listed mode's share of the heat is that of all its equivalent wavevectors together. The modes nearest Γ also stand for the longer waves that the mesh misses, so their shares, and those of the lowest frequencies, depend on the mesh. The four-phonon rates are sampled at random, so the lifetime and share of a mode that is scattered mostly that way can be far off.", "Tunnelling between branches is in the conductivity, and is left out of the shares of the heat and of the medians.", "The 4f levels of Pr, which scatter phonons and hold heat in a real crystal, are left out.", "Wavevectors q are in the reciprocal axes of the conventional cell.", "Our tests of these vibrations against measurement had no crystal with a partly filled 4f shell in the core.", "The remaining notes are on the crystal's structure and ground state.", "Pr is calculated as trivalent, with its 4f electrons held in the core, so their moment and levels are left out. Its PAW file is pslibrary's, regenerated with an added f projector that was set by agreement with VASP.", "Pr's filled 4f level can really lie above the anions' bands, and narrow the gap greatly.", "The gap in r²SCAN is usually too narrow, unless a real 4f level lies inside it."], "caution": "Some of these results are doubtful; see the notes after them.", "values": {"conductivity_W_per_m_K": 1.6, "conductivity_by_axis_W_per_m_K": {"a": 1.6, "b": 1.6, "c": 1.5}, "isotopically_pure_conductivity_W_per_m_K": 1.6, "conductivity_in_100_nm_grains_W_per_m_K": 1.5, "frequency_below_which_heat_is_carried_in_100_nm_grains_cm-1": {"50%": 93, "90%": 379}, "percent_of_heat_by_the_lowest_three_branches_in_100_nm_grains": 44, "lattice_thermal_diffusivity_mm2_per_s": 0.61, "isochoric_heat_capacity_MJ_per_m3_K": 2.57, "heat_carriers": {"median_free_path_nm": 2.2, "median_speed_km_per_s": 2.3, "median_lifetime_ps": 1.5, "percent_of_heat_capacity_that_carries_half_the_heat": 2.4}, "frequency_below_which_heat_is_carried_cm-1": {"50%": 71, "90%": 368}, "percent_of_heat_by_frequency_cm-1": {"0 to 100": 57, "100 to 200": 21, "200 to 300": 9, "300 to 400": 5, "400 to 500": 1, "500 to 600": 2, "over 600": 5}, "percent_of_heat_by_branch": {"1": 14, "2": 22, "3": 13, "4": 1, "5": 1, "6": 1, "7 to 54": 47}, "modes_that_carry_the_most_heat": [{"branch": 3, "at": "q = (1/7, 0, 0)", "equivalent_wavevectors": 4, "frequency_cm-1": 36, "speed_km_per_s": 5.0, "lifetime_ps": 7.0, "percent_of_heat": 4.4}, {"branch": 2, "at": "q = (1/7, 0, 1/9)", "equivalent_wavevectors": 8, "frequency_cm-1": 28, "speed_km_per_s": 2.9, "lifetime_ps": 13, "percent_of_heat": 4.3}, {"branch": 2, "at": "q = (1/7, 0, 0)", "equivalent_wavevectors": 4, "frequency_cm-1": 22, "speed_km_per_s": 3.1, "lifetime_ps": 17, "percent_of_heat": 4.1}, {"branch": 1, "at": "q = (1/7, 0, 1/9)", "equivalent_wavevectors": 8, "frequency_cm-1": 26, "speed_km_per_s": 2.8, "lifetime_ps": 7.3, "percent_of_heat": 2.3}, {"branch": 3, "at": "q = (1/7, 0, 1/9)", "equivalent_wavevectors": 8, "frequency_cm-1": 47, "speed_km_per_s": 4.7, "lifetime_ps": 2.4, "percent_of_heat": 2.2}, {"branch": 3, "at": "q = (1/7, 1/7, 0)", "equivalent_wavevectors": 4, "frequency_cm-1": 52, "speed_km_per_s": 4.6, "lifetime_ps": 4.6, "percent_of_heat": 2.1}, {"branch": 1, "at": "q = (1/7, 0, 0)", "equivalent_wavevectors": 4, "frequency_cm-1": 18, "speed_km_per_s": 2.5, "lifetime_ps": 13, "percent_of_heat": 2.0}, {"branch": 2, "at": "q = (1/7, 1/7, 1/9)", "equivalent_wavevectors": 8, "frequency_cm-1": 35, "speed_km_per_s": 2.8, "lifetime_ps": 7.0, "percent_of_heat": 2.0}], "heat_capacity_weighted_anharmonic_linewidth_percent_of_frequency": 6.7, "cubic_forces_at_classical_thermal_displacements_percent_of_harmonic": 22, "four_phonon_percent_of_heat_carrying_phonons_scattering": 23, "tunnelling_percent_of_conductivity": 34}, "structure": {"cell": {"a": 6.822, "c": 5.936}, "sites": [["Ba", "2a", 0, 0, 0], ["Pr", "4h", 0.1724, 0.6724, 0.5], ["Pd", "2d", 0, 0.5, 0], ["O", "2b", 0, 0, 0.5], ["O", "8k", 0.3596, 0.8596, 0.2481]], "relaxed_in": "r²SCAN", "starting_structure": "a measured one from the Crystallography Open Database"}, "ground_state": {"method": "r²SCAN", "program": "our DFT code", "energy_above_hull_meV_per_atom": 0, "magnetic_order_without_4f_moments": "none"}, "notes_on_the_results": {"notes": ["The conductivity would be 24% higher without four-phonon scattering, and unchanged in the relaxation-time approximation.", "Our own correction for the longest sound waves, which phono3py's mesh samples poorly, gives 8% of the conductivity.", "The grains' walls are taken to scatter every phonon. The conductivity in grains includes 0.53 W/(m K) of tunnelling, which was calculated again with the walls' scattering added to the modes' widths.", "Tunnelling isn't calculated again for the mean values without four-phonon scattering and with one isotope of each element, but is held at 0.53 W/(m K).", "By the fitted force constants, the lowest optical mode at Γ is 78 cm⁻¹, moving the atoms mostly along c, with 98% of its kinetic energy on Ba; and the lowest mode of the waves that double the cell, at X, is 57 cm⁻¹, moving the atoms mostly along c, with 55% of its kinetic energy on Ba and 32% on Pr. A mode can be low because its atoms are heavy, so these shares needn't show which atom is held most loosely.", "At 600 K its phonons are strongly damped. Heat then also shifts their frequencies, which is left out, and can change the value by a third or more.", "A separate calculation of its harmonic spectrum, by frozen waves, found no imaginary mode at its own wavevectors."]}, "run_times": {"this_property": ["Drawing of randomly displaced supercells: 2 s on 4 vCPUs (AMD EPYC).", "Our DFT code, r²SCAN single point, 64 runs: from 9 s (72 atoms, 4 k-points) to 43 s (90 atoms, 4 k-points) on 16 vCPUs (AMD EPYC), summing to 18 min.", "Our DFT code, r²SCAN single point, 6 runs (54 atoms, 4 k-points): 19 to 24 s each on 4 vCPUs (AMD EPYC), summing to 2.1 min.", "Our DFT code, r²SCAN DFPT permittivity and Born charges with their ground state (18 atoms, 48 k-points, 96-point k-mesh for the field's response in a reduced basis): 2.1 min on 16 vCPUs (AMD EPYC).", "phono3py and FourPhonon, phonon Boltzmann transport with three-phonon scattering and randomly sampled four-phonon processes, after a fit of force constants to given forces (18 atoms, 441 three-phonon q-points): 3.3 min on 16 vCPUs (AMD EPYC).", "Together these used 6.4 vCPU-hours."]}}